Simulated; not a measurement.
{"film": "amorphous In–Ga–Zn oxide (In:Ga:Zn = 2:1:3)", "defect": "one H in an oxygen vacancy", "method": "Plane-wave PAW DFT in VASP 6.6.1, with the potentials In_d, Ga_d_GW, Zn, O and H, at 450 eV, in a periodic amorphous cell of about 72 metal atoms, made self-consistent at the one k-point (¼, ¼, ¼). Each run begins with a rough one in PBEsol, which in a charged cell gives a BRMIX warning, as it starts from neutral atoms. Every run is a single point at a structure that r²SCAN relaxed in our DFT code, in a cell that a learned potential had quenched. A defect's structure is a minimum from a search about one site. It needn't be the lowest there, nor its charge the stable one. The cell has one defect for about 100 O, and a uniform background cancels any charge. Its O are matched to the perfect film's by the least movement, which also names any vacant site, and a distance from the defect is from the nearest of that site and its H. r²SCAN and LAK are meta-GGAs, and HSE06 is a screened hybrid. A quadrupole coupling, as NMR sees it, is C_Q = eQV_zz/h, where V_zz is the largest principal value in size of the electric field gradient at the nucleus, with the atoms at rest and no spin. η is that tensor's asymmetry, from 0 to 1, and near 1 the sign of C_Q means little. Q is 2.85783 for ²H, −25.58 for ¹⁷O, 772 for ¹¹⁵In, 107 for ⁷¹Ga and 122 for ⁶⁷Zn, in mb (Pyykkö, Mol. Phys. 116, 1328, 2018), the last good to 8%. The cores are frozen, so their polarisation is left out. The atoms described are any H, any hydroxyl's O, the nearest metal to any H on metal and, where electrons are trapped, the nearby metal or pair of metals whose spheres gain most s electrons in r²SCAN. Beside an H, those must also match the metals that hold the electrons in our DFT code. If that leaves no O or no metal, the most changed one is added, which is that within 4 Å whose 1s level the defect moves most, up or down. In, Ga and Zn count as bonded to O within 2.65, 2.35 and 2.5 Å, and to H within 2.45, 2.2 and 2.25, and H to O within 1.3.", "film's_making": "The film is modelled by 7 cubic, periodic and stoichiometric cells of 162 atoms, with no surface and no hydrogen of their own. A learned potential cooled each from a melt, at 10 K/ps from 1,900 to 700 K, at no pressure. 3 more of this film's cells were dropped for beginning to crystallise. r²SCAN relaxed the cells to zero pressure, though a cube keeps a shear stress of about 1 GPa, and aged them: it put a vacancy (neutral, and +2) or a proton at each O, or a hydride beside each metal atom, relaxed, undid that and relaxed again, and kept any form that was over 0.04 eV lower with no O–O or metal–metal bond. A wider search can still find lower ones. A sputtered or ALD film isn't made so, and its structure may differ.", "known_errors": "Against PySCF's r²SCAN with all electrons in 11 small molecules, the gradients at In, Ga and Zn were on average 10 to 12% too small with the usual potentials, and 2 to 4% with semicore ones, which free the next s and p shells. With either they were about 4% too small at O, and 3% too large at H. In four cells of amorphous InGaZnO₄, semicore potentials raised In's by 10%, Ga's by 9% and Zn's by 4%. No value here is corrected for that. In five defects' cells with the usual potentials, a cutoff of 600 eV or four k-points moved an element's in r²SCAN by under 1% on average. No larger cell was tried, and no second code has repeated a film.", "lab_check": "Against seven measured couplings of Zn, Ga and O in crystalline oxides and hydroxides, r²SCAN's median miss was 20%, which misses our bar of 15%, LAK's 20% and HSE06's 18%. r²SCAN's were 20 to 26% too small at three Ga, 43% at the one Zn, and up to 17% too large at three O. With semicore potentials, which we tried afterwards, its median miss was 18%. We found none at In or H, or in a film.", "series": "Quadrupole couplings: single H atoms in oxygen vacancies in amorphous In–Ga–Zn oxide (In:Ga:Zn = 2:1:3)", "cell": {"name": "cell 5, site 88", "atoms_with_no_defect": "In24 Ga12 Zn36 O90", "side_Å": 12.71, "film's_density_g/cm³": 6.06}, "charge": "−1", "hydrogen_is": "H on metal", "metals_about_the_vacant_site_in_the_perfect_film": "InZn2", "atoms_within_4_Å_of_the_defect_or_described_below,_by_their_numbers_in_this_cell,_xyz_in_Å": "the vacant site: 0.59 1.03 1.07; H 161: 0.00 0.00 0.00; Zn 62: 1.28 1.17 0.16; Zn 63: -1.40 0.94 0.59; In 19: 1.23 1.36 2.73; Zn 64: -1.22 -0.86 -1.46; Zn 59: 1.37 -1.53 -0.70; O 98: -1.87 0.96 -1.37; O 117: -1.89 -0.66 1.64; O 160: 0.51 -0.92 -2.38; O 89: 1.07 -2.25 1.19; O 77: 2.73 -0.14 -0.41; O 100: -0.98 -2.54 -0.54; O 150: 1.07 2.23 -1.45; Ga 30: -0.79 -2.24 1.56; O 138: -1.71 2.93 0.42; O 139: -0.09 0.29 3.97; Zn 36: 1.26 0.85 -2.85; Zn 46: 3.37 -0.67 1.25; O 126: 3.25 2.35 2.53; Zn 37: -0.83 2.86 -1.50; O 114: 3.16 -0.26 3.20; O 159: 1.03 2.70 4.44; Ga 25: -1.06 4.44 1.30; Zn 68: -1.90 -0.27 3.65; O 91: 0.70 5.00 1.32; Zn 57: 4.15 2.83 0.89", "about_this_form": ["In r²SCAN this form's highest filled level lies over the conduction edge or within 0.3 eV of it, so in a larger cell the band may take its electrons.", "Its H is bonded as at charge +1, and metals nearby trap the two further electrons. Except in Ga-rich films with no In, such forms nearly always lie over their site's form at +1 in HSE06, even with the Fermi level at the conduction edge."], "nuclei": [{"nucleus": "²H of atom 161", "is": "an H on metal", "neighbours_(and_how_many_O_each_metal_has)": "Zn at 1.74 Å (2 O), Zn at 1.79 Å (3 O), Zn at 2.09 Å (4 O), Zn at 2.17 Å (4 O); nearest O at 2.51 and 2.59 Å", "C_Q_MHz": {"r²SCAN": -0.034, "LAK": -0.036, "HSE06": -0.037}, "η": {"r²SCAN": 0.6, "LAK": 0.6, "HSE06": 0.57}}, {"nucleus": "¹⁷O of atom 114", "is": "the most changed O within 4 Å", "neighbours_(and_how_many_O_each_metal_has)": "Ga at 1.86 Å (4 O), Zn at 2.00 Å (4 O), In at 2.17 Å (6 O), In at 2.57 Å (4 O)", "from_the_defect_Å": 3.58, "in_the_perfect_film": "Ga at 1.88 Å (4 O), Zn at 2.02 Å (4 O), In at 2.20 Å (6 O), In at 2.26 Å (5 O)", "moved_from_there_Å": 0.11, "in_the_perfect_film_in_r²SCAN": {"C_Q_MHz": -1.86, "η": 0.98}, "C_Q_MHz": {"r²SCAN": 2.25, "LAK": 2.12, "HSE06": 2.32}, "η": {"r²SCAN": 0.33, "LAK": 0.29, "HSE06": 0.35}}, {"nucleus": "⁶⁷Zn of atom 62", "is": "a metal with a share of the trapped electrons", "neighbours": "O at 1.95 and 2.04 Å; H at 1.74 Å; nearest metal In at 2.57 Å", "from_the_defect_Å": 1.15, "in_the_perfect_film": "O at 1.88, 1.99, 2.00 and 2.03 Å; nearest metal Zn at 2.76 Å", "moved_from_there_Å": 0.75, "s_electrons_gained_in_r²SCAN": 0.07, "in_the_perfect_film_in_r²SCAN": {"C_Q_MHz": 31.6, "η": 0.63}, "C_Q_MHz": {"r²SCAN": -17.1, "LAK": -17.7, "HSE06": -18.1}, "η": {"r²SCAN": 0.27, "LAK": 0.29, "HSE06": 0.26}}, {"nucleus": "¹¹⁵In of atom 19", "is": "a metal with a share of the trapped electrons", "neighbours": "O at 2.11, 2.19, 2.26 and 2.57 Å; nearest metal Zn at 2.57 Å", "from_the_defect_Å": 1.8, "in_the_perfect_film": "O at 2.04, 2.04, 2.15, 2.20 and 2.26 Å; nearest metal In at 3.16 Å", "moved_from_there_Å": 0.41, "s_electrons_gained_in_r²SCAN": 0.17, "in_the_perfect_film_in_r²SCAN": {"C_Q_MHz": 272, "η": 0.74}, "C_Q_MHz": {"r²SCAN": 431, "LAK": 430, "HSE06": 454}, "η": {"r²SCAN": 0.78, "LAK": 0.81, "HSE06": 0.8}}], "other_atoms_within_4_Å": {"columns": "the atom (and its neighbours), its distance from the defect in Å, C_Q in MHz in the perfect film in r²SCAN, the same here in r²SCAN, LAK and HSE06, and η here in r²SCAN", "rows": ["Zn 63 (3 O and 1 H, was 4 O) 1.79 23.6 -18.7 -19.0 -19.4 0.85", "Zn 64 (4 O and 1 H, was 4 O) 2.09 -24.2 -19.9 -20.1 -20.7 0.23", "Zn 59 (4 O and 1 H, was 5 O) 2.17 12.0 10.9 11.2 11.1 0.61", "O 98 (InZn3) 2.51 3.75 3.25 3.09 3.41 0.33", "O 117 (GaZn3) 2.59 -2.21 -2.29 -2.24 -2.39 0.62", "O 160 (InZn3) 2.61 -2.92 -2.75 -2.58 -2.87 0.76", "O 89 (InGaZn) 2.76 4.31 4.53 4.25 4.69 0.59", "O 77 (Zn4) 2.77 1.85 2.07 2.00 2.08 0.79", "O 100 (In2GaZn, was In2GaZn2) 2.77 0.90 -1.23 -1.24 -1.31 0.84", "O 150 (Zn4) 2.84 1.63 1.33 1.26 1.37 0.48", "Ga 30 (5 O) 2.84 13.3 12.7 12.8 13.2 0.61", "O 138 (GaZn3) 3.05 -2.41 2.51 2.37 -2.64 0.98", "O 139 (In2Zn) 3.06 5.31 5.18 4.76 5.40 0.05", "Zn 36 (4 O) 3.23 12.3 10.7 10.9 11.0 0.90", "Zn 46 (4 O) 3.26 -29.4 -29.1 -29.5 -30.5 0.50", "O 126 (In3Zn) 3.31 -2.59 -3.63 -3.49 -3.77 0.28", "Zn 37 (5 O) 3.33 7.2 -4.9 -5.1 -5.1 0.42", "O 159 (In4) 3.78 -3.44 -3.24 -3.03 -3.46 0.55", "Ga 25 (4 O) 3.80 -12.3 -12.1 -12.0 -12.6 0.61", "Zn 68 (4 O) 3.81 20.9 24.4 24.9 24.6 0.54", "O 91 (InGaZn) 3.98 5.08 5.14 4.88 5.29 0.47", "Zn 57 (4 O) 3.99 25.1 30.9 31.5 31.6 0.30"]}, "run_times": ["r²SCAN ground state, with core levels and field gradients, in VASP, 2 runs (162 atoms): 600 to 654 s each on 16 vCPUs (AMD EPYC).", "LAK ground state, with core levels and field gradients, in VASP (162 atoms): 763 s on 16 vCPUs (AMD EPYC).", "HSE06 ground state, with core levels and field gradients, in VASP (162 atoms): 2,648 s on 16 vCPUs (Intel Xeon)."]}